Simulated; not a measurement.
{"formula": "HgCdSeS", "space_group": "R3m", "property": "shifts of the vibrations at Γ with pressure", "method": {"name": "harmonic modes at Γ, from force constants by displacements in r²SCAN+rVV10, in cells with 1% less and more volume, with the shape and atoms relaxed", "program": "The DFT code, with our own scripts for the modes and their slopes", "known_error": "In our tests on 14 insulators without moments, half of 62 measured slopes, all under 10 cm⁻¹ per GPa, were met within 0.4, and nine in ten within 1.1."}, "notes": ["A Grüneisen parameter is −d ln ν/d ln V, and a slope is that times the frequency over the bulk modulus, both at zero pressure and 0 K.", "Under 50 cm⁻¹ neither a Grüneisen parameter nor a slope counts as a value, since a small error in the forces can change them much.", "In our tests, two codes' Grüneisen parameters differed by up to 0.15 for lines above 170 cm⁻¹, and mostly by up to 0.4 for those from 90 to 150, and none under 90 was compared. For a line near 90 cm⁻¹ that pressure softens fast, they were −5.9 and −4.4.", "Polar modes are taken at their transverse frequencies.", "The values leave out spin–orbit coupling.", "The remaining notes are on the crystal's structure and ground state.", "The ground state's two gaps alone don't show whether spin–orbit coupling has inverted the bands."], "caution": "Some of these results are doubtful; see the notes after them.", "values": {"highest_mode_slope_cm-1_per_GPa": 6.6, "highest_mode_gruneisen_parameter": 1.52, "least_gruneisen_parameter_of_modes_from_50_cm-1": 1.0, "modes": [{"frequency_cm-1": 24, "symmetry": "E", "allowed_in": "Raman and infrared", "gruneisen_parameter": null, "slope_cm-1_per_GPa": null, "kinetic_energy_and_motion": "Cd 52%, Hg 31%"}, {"frequency_cm-1": 105, "symmetry": "A1", "allowed_in": "Raman and infrared", "gruneisen_parameter": 1.0, "slope_cm-1_per_GPa": 1.7, "kinetic_energy_and_motion": "Hg 48%, Cd 38%"}, {"frequency_cm-1": 140, "symmetry": "E", "allowed_in": "Raman and infrared", "gruneisen_parameter": 1.9, "slope_cm-1_per_GPa": 4.7, "kinetic_energy_and_motion": "Se 76%, Hg 22%"}, {"frequency_cm-1": 162, "symmetry": "A1", "allowed_in": "Raman and infrared", "gruneisen_parameter": 2.0, "slope_cm-1_per_GPa": 5.8, "kinetic_energy_and_motion": "Se 54%, Cd 35%"}, {"frequency_cm-1": 234, "symmetry": "E", "allowed_in": "Raman and infrared", "gruneisen_parameter": 2.04, "slope_cm-1_per_GPa": 8.3, "kinetic_energy_and_motion": "S 80%, Cd 19%; stretches Cd–S"}, {"frequency_cm-1": 252, "symmetry": "A1", "allowed_in": "Raman and infrared", "gruneisen_parameter": 1.52, "slope_cm-1_per_GPa": 6.6, "kinetic_energy_and_motion": "S 84%; stretches Hg–S"}], "bulk_modulus_GPa": 58, "percent_change_of_axes_for_1_percent_of_volume": {"a": 0.34, "c": 0.33}}, "structure": {"cell": {"a": 4.239, "c": 20.782}, "sites": [["Hg", "3a", 0, 0, 0], ["Cd", "3a", 0, 0, 0.4917], ["Se", "3a", 0, 0, 0.6192], ["S", "3a", 0, 0, 0.1227]], "relaxed_in": "r²SCAN+rVV10", "starting_structure": "a calculated one from the Alexandria database"}, "ground_state": {"method": "r²SCAN+rVV10", "program": "dft", "energy_above_hull_meV_per_atom": 37, "magnetic_order": "none"}, "notes_on_the_results": {"notes": ["In its harmonic spectrum, by frozen waves, a mode at Γ or on the zone's boundary is too soft, beside the calculation's noise, to be sure of its frequency or that it's real.", "The remaining notes are on the crystal's structure and ground state.", "In r²SCAN+rVV10, a gap as narrow as this crystal's is often half the real one, or less."]}, "run_times": {"this_property": ["r²SCAN+rVV10 relaxation in a fixed cell, 5 runs (4 atoms, 392 k-points): from 7 s (1 step) to 15 s (4 steps) on 4 vCPUs (AMD EPYC), summing to 55 s.", "r²SCAN+rVV10 finite-difference Γ-point phonons with their ground state, 4 runs (4 atoms): from 29 s (392 k-points) to 75 s (1,372 k-points) on 16 vCPUs (AMD EPYC), summing to 3.9 min.", "Together these used 66 vCPU-minutes."]}}